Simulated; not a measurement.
{"formula": "Y12Fe6Ge", "space_group": "Im-3", "property": "magnetocrystalline anisotropy and orbital moments", "method": {"name": "r²SCAN with spin–orbit coupling, by second variation with a local stand-in for r²SCAN's exchange–correlation kernel in the spins' response", "program": "dft", "known_error": "We haven't tested its orbital moments against measurements."}, "notes": ["Orbital moments are means over a site's atoms, within atomic spheres, in second variation, and positive where parallel to the atom's spin.", "The finest k-mesh has 125 points, with 249 empty bands and a smearing of 0.1 eV.", "The remaining notes are on the crystal's structure and ground state.", "r²SCAN puts the magnetic metals Cr, Fe and Co too low in energy beside many of their compounds, so one that has been made can seem unstable, most of all where that element is among its competing phases.", "r²SCAN can give a metal moments that are too large, or that the real one lacks, and can choose the wrong order."], "values": {"anisotropy_constant_MJ_per_m3": null, "spin_magnetisation_T": 0.22, "orbital_moments_μB": {"spins along a": {"Y": -0.003, "Fe": 0.04}}}, "structure": {"cell": {"a": 9.772}, "sites": [["Y", "24g", 0, 0.1933, 0.2949], ["Fe", "12e", 0.1115, 0, 0.5], ["Ge", "2a", 0, 0, 0]], "relaxed_in": "r²SCAN", "starting_structure": "a guess, made by putting other elements into a known structure and scaling its cell"}, "ground_state": {"method": "r²SCAN", "program": "dft", "energy_above_hull_meV_per_atom": 125, "magnetic_order": "ferromagnetic"}, "notes_on_the_results": {"notes": ["Spin–orbit coupling is added to the collinear state by second variation. In r²SCAN the spin moments within atomic spheres are Y −0.15, Fe 2.24, Ge 0.04 μB.", "The crystal and its order are cubic, so to second order in the coupling no direction is favoured. The fourth-order constant that is left isn't calculated. In a metal it is usually some hundredths of a MJ/m³, but can be much more where an atom has a large orbital moment."]}, "run_times": {"this_property": ["r²SCAN single point with force-theorem magnetic anisotropy (19 atoms, 5×5×5 k-mesh, spin-polarised): 89 s on 16 vCPUs (Intel Xeon)."]}}